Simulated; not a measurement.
{"formula": "NiRh8", "space_group": "I4/mmm", "property": "plasma frequency and Fermi velocity", "method": {"name": "r²SCAN", "program": "The DFT code and BoltzTraP2 26.3.1", "known_error": "In our tests on 28 metals, its plasma frequencies missed the measured ones by 13% in the median and were mostly too high, most of all in the magnets Fe and FeSn, at 1.7 and 2.6 times the measured."}, "notes": ["BoltzTraP2 interpolated the bands from 9979 irreducible k-points. The sums over the Fermi surface are at 300 K, without spin–orbit coupling. The plasma frequency is Drude's, unscreened. All electrons are taken to have one mean free path λ, which isn't calculated. Correlations that make electrons heavier are left out.", "These are the figures of the magnetic order that is given, and can change much with that order.", "The remaining notes are on the crystal's structure and ground state.", "r²SCAN can give a metal moments that are too large, or that the real one lacks, and can choose the wrong order."], "values": {"plasma_frequency_eV": 4.9, "rms_fermi_velocity_1e5_m_per_s": 2.96, "resistivity_times_mean_free_path_1e-16_ohm_m2": 6.73, "lowest_plasma_frequency_eV": 4.89, "highest_plasma_frequency_eV": 4.92, "resistivity_times_mean_free_path_along_best_axis_1e-16_ohm_m2": 6.5, "resistivity_times_mean_free_path_along_worst_axis_1e-16_ohm_m2": 6.85}, "structure": {"cell": {"a": 8.001, "c": 3.772}, "sites": [["Ni", "2a", 0, 0, 0], ["Rh", "8h", 0.3342, 0.3342, 0], ["Rh", "8i", 0.3327, 0, 0]], "relaxed_in": "r²SCAN", "starting_structure": "a calculated one from the Alexandria database"}, "ground_state": {"method": "r²SCAN", "program": "dft", "energy_above_hull_meV_per_atom": 32, "magnetic_order": "antiferromagnetic"}, "notes_on_the_results": {"notes": ["The plasma frequency is 4.89 eV in the ab plane and 4.92 along c, with a root mean square of 4.90. On their own k-mesh, these sums have 1.41 states per eV and atom at the Fermi level.", "The resistivity times λ is 6.85 × 10⁻¹⁶ Ω m² in the ab plane and 6.50 along c, with a harmonic mean of 6.73."]}, "run_times": {"this_property": ["r²SCAN single point with band energies, 78 runs (18 atoms, 324 k-points, spin-polarised): from 26 s (bands at 42 k-points) to 92 s (bands at 256 k-points) on 16 vCPUs, summing to 85 min.", "BoltzTraP2, band interpolation and Boltzmann transport, 5 runs (18 atoms, 46 bands): from 10 s (42 irreducible k-points) to 40 s (1,422 irreducible k-points) on 4 vCPUs (AMD EPYC), summing to 89 s.", "BoltzTraP2, band interpolation and Boltzmann transport, 2 runs (18 atoms, 46 bands): 1.9 min (3,753 irreducible k-points) and 11 min (9,979 irreducible k-points) on 32 vCPUs (AMD EPYC).", "Together these used 30 vCPU-hours."]}}